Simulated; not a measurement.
{"step": "SiH3Cl* → SiH3* + Cl*", "covered_by": "PF3*, 3 in the cell, or 2.6 a nm²", "face": "NiSi(111)", "about": "Part of a network of reactions for the thermal atomic layer deposition of NiSi on itself. The slab was cut from the crystal at rev-vdW-DF2's lattice (a = 5.156, b = 3.364, c = 5.600 Å), and is 8.2 Å thick, with its lowest 57% of atoms held and Ni and Si outermost. In rev-vdW-DF2 it had the lowest surface energy, by only 1 to 3%, of 39 endings of 9 low-index faces that aren't polar, each in its smallest cell, at chemical potentials midway between those of the film's equilibria with its two neighbouring solids. In rev-vdW-DF2's tests of this slab with Cl, CO and an adatom, a finer k-mesh than the energies' moved an energy of adsorption by up to 0.01 eV (0.8%), a wider cell (where the site was the same) by 0.009 eV (0.7%), and more held layers by 0.03 eV (2.3%), where the percentages are of those energies' mean size.", "method": "Plane-wave PAW DFT in our DFT code. rev-vdW-DF2 made the structures and vibrations, from starts that learned potentials proposed, and r²SCAN+rVV10, optB88-vdW and RPBE are single points on those structures. optB88-vdW is close kin to rev-vdW-DF2, so their agreement shows little. RPBE has no dispersion, so it binds large fragments too weakly, to the slab and to each other. A star marks what is adsorbed. Energies are electronic, with no zero-point energy unless they say so. PET-MAD ran with D3 dispersion. The slab is Ni42Si48, with its lowest 51 atoms held, in a cell of 1.16 nm² by 25 Å, with a dipole correction. Its k-mesh is 2×2 shifted for structures and 3×3 shifted for energies, which are extrapolated from a Gaussian smearing of 0.2 eV. Each energy had a search for lower electronic states. rev-vdW-DF2's also tested for a magnet, and the other methods have spin only where it found one. In a bond or a structure the slab's atoms are marked (s) and the layer's (l), and z is from the slab's highest atom under the layer alone. Atoms count as bonded within 1.22 times the sum of their covalent radii plus 0.1 Å, and hollows of different stacking aren't told apart. Wavenumbers are with the slab held still, so by the reduced mass the stretch of a bond to one of its atoms is too low, by up to about half where that atom is much the lighter. The layer is held still too, so the stretch of a heavy atom's bond to one of its light atoms can be several times too low. The layer's copies are spectators, and whatever the equation names is added to them. Every structure has that same count, which stay whole on the slab but are arranged anew, and its energy is taken against the layer alone, as its own search arranged it, which needn't be the lowest way. What is added can squeeze the spectators into the rest of a small cell, which can cost more than on a wide face at this coverage. Only a metal atom that is added, bare or in a complex, may bond to spectators, and not if one of its ligands is their like. Any other bond to one counts as another species, and so as another step. Whether such a layer would form, or last at a process's temperature, isn't tested here. Each reactant and product is at its lowest found, in a cell of its own with the whole layer. But SiH3Cl* was sought by landing the free molecule, so a lower form may lie behind a barrier. A path may pass through such a form, and the values still count from the given one.", "the_layer_alone_in_rev-vdW-DF2": {"copies_by_their_bonds": {"P to 1 Ni": 3}}, "search": "The learned potential PET-MAD began 18 scans and 40 guesses with the bonds half made, tried tops in 112 further arrangements of the spectators, and refined the lowest. A further search put DFT's top on the clean face among the spectators. DFT tried only the lowest few paths, and a lower one may exist. Moves between sites, of the spectators too, are taken to be faster than the step.", "known_errors": ["Against 15 barriers of small molecules on Ru, Rh, Ir and NiAl, derived from measurements (three are those of functionals that match molecular beams, one of them RPBE), the mean absolute error was 0.41 eV (46% of the mean size) in rev-vdW-DF2, 0.50 (55%) in r²SCAN+rVV10, 0.35 (39%) in optB88-vdW and 0.16 (18%) in RPBE. On average rev-vdW-DF2 put the 7 from the gas 0.56 eV (77%) too low, the 5 splittings on the surface 0.29 eV (31%) too low and the 3 recombinations 0.28 eV (22%) too high. In rev-vdW-DF2, 29 differences between them of over 0.2 eV (0.87 on average) were 58% off, and 86% had the right sign. So rev-vdW-DF2 missed our pass mark (0.2 eV and 25%, with differences under 50% off and 85% right in sign). RPBE met it. Trends between faces are barely tested. No measured case had a halogen, a precursor or a large ligand, or was on Mo or a silicide.", "That check is of clean faces. Among spectators only two values were checked, water's binding among O on Ru and CO's barrier to burning among O on Rh (with 0.44 of a layer, against the measured 0.5), and the mean absolute error was 0.18 eV (20% of the mean size) in rev-vdW-DF2, 0.33 (37%) in r²SCAN+rVV10, 0.18 (21%) in optB88-vdW and 0.27 (30%) in RPBE. These are too few for a pass.", "A lower arrangement may exist. A fragment that is no step's reactant has seldom had such a start.", "Of 161 random states and tops on covered faces, a search twice as long from another seed found one lower by over 0.1 eV for 29 (18%), by 1.12 eV at most, and only a higher one for 25. It found one for 1 of the 2 that had none.", "In 14 random cases with no spin in the narrower cells, VASP's r²SCAN+rVV10 gave the saddles' heights over their two ends within 0.008 eV of this program's on average (1.0% of their mean size), and 0.04 eV at worst."], "outcome": "The top is a saddle that was converged on DFT's forces, with a negative curvature along its mode. DFT relaxations from its two sides gave the structures before and after it. Those could stop at 0.05 eV/Å, so either may be a shelf and no true minimum.", "top_above_the_reactants_eV": {"covered": {"rev-vdW-DF2": 0.58, "r²SCAN+rVV10": 0.6, "optB88-vdW": 0.63, "RPBE": 0.77, "range": "0.19 eV, 29% of their mean size (0.05 eV without RPBE)"}, "clean": {"r²SCAN+rVV10": 0.44, "optB88-vdW": 0.55, "RPBE": 0.61}}, "top_above_the_free_molecule_eV": {"covered": {"rev-vdW-DF2": 0.23, "r²SCAN+rVV10": 0.19, "optB88-vdW": 0.16, "RPBE": 1.23, "range": "1.07 eV, 236% of their mean size (0.07 eV without RPBE)", "signs": "agree"}, "clean": {"r²SCAN+rVV10": 0.08, "optB88-vdW": 0.14, "RPBE": 0.79}}, "top_above_the_products_eV": {"covered": {"rev-vdW-DF2": 2.01, "r²SCAN+rVV10": 2.24, "optB88-vdW": 2.02, "RPBE": 2.05, "range": "0.23 eV, 11% of their mean size (0.23 eV without RPBE)"}, "clean": {"r²SCAN+rVV10": 1.97, "optB88-vdW": 1.85, "RPBE": 1.88}}, "reaction_energy_eV": {"covered": {"rev-vdW-DF2": -1.43, "r²SCAN+rVV10": -1.64, "optB88-vdW": -1.39, "RPBE": -1.28, "range": "0.36 eV, 25% of their mean size (0.25 eV without RPBE)", "signs": "agree"}, "clean": {"rev-vdW-DF2": -1.33, "r²SCAN+rVV10": -1.53, "optB88-vdW": -1.3, "RPBE": -1.27}}, "rise_of_the_top_from_the_clean_face_eV": {"r²SCAN+rVV10": 0.11, "optB88-vdW": 0.02, "RPBE": 0.44, "signs": "too near zero to tell"}, "rates": {"about": "By transition-state theory, at kT/h over the highest in free energy of the top and the two sides, with no tunnelling, diffusion or count of equivalent paths. Where two fragments meet, a constant is per site, and is to be multiplied by both coverages. The adsorbate's atoms vibrate harmonically on a rigid slab, with imaginary modes and those under 50 cm⁻¹ raised to that, which understates the entropy of what is loosely bound. They leave out the layer's own vibrations and the entropy of its arrangements.", "°C": [200, 300, 400], "forward": {"rev-vdW-DF2_zero_point_change_to_the_top_eV": -0.03, "rev-vdW-DF2_prefactor_over_the_top_at_300_°C_per_s": "5.8e+11", "log10_rate_constant_per_s": {"rev-vdW-DF2": [5.9, 6.9, 7.6], "r²SCAN+rVV10": [5.6, 6.7, 7.5], "optB88-vdW": [5.4, 6.5, 7.3], "RPBE": [3.8, 5.2, 6.2], "range": [2.1, 1.7, 1.4], "range_without_RPBE": [0.5, 0.4, 0.3]}}, "backward": {"rev-vdW-DF2_zero_point_change_to_the_top_eV": -0.01, "rev-vdW-DF2_prefactor_over_the_top_at_300_°C_per_s": "5.1e+12", "log10_rate_constant_per_s": {"rev-vdW-DF2": [-8.6, -4.8, -2.2], "r²SCAN+rVV10": [-11.1, -6.9, -4.0], "optB88-vdW": [-8.7, -5.0, -2.3], "RPBE": [-9.0, -5.2, -2.6], "range": [2.5, 2.1, 1.8], "range_without_RPBE": [2.5, 2.1, 1.8]}}, "from_the_gas": {"about": "Of an ideal gas that is trapped at every collision, and then either leaves or takes this step, on 15 sites a nm². It assumes a free way to where the path begins, which may be a ready hole in the layer, so the real chance may be orders of magnitude lower.", "collisions_per_site_and_s_at_10_Pa": [9900.0, 9000.0, 8300.0], "log10_chance_per_collision_if_the_way_in_is_free": {"rev-vdW-DF2": [-6.6, -6.0, -5.6], "r²SCAN+rVV10": [-6.2, -5.6, -5.3], "optB88-vdW": [-5.9, -5.4, -5.1], "RPBE": [-17.3, -14.8, -13.1], "range": [11.4, 9.4, 8.0], "range_without_RPBE": [0.7, 0.6, 0.5]}}}, "in_rev-vdW-DF2": {"apart": {"SiH3Cl*": "no bond to the slab", "Cl*": "Cl to 1 Si", "SiH3*": "Si to 1 Si"}, "along_the_path": {"before": {"eV_against_the_top_on_the_structures_mesh": -0.58, "parting_Si1–Cl5_Å": 2.07, "bonded": "no bond to the slab"}, "top": {"eV_against_the_top_on_the_structures_mesh": 0.0, "parting_Si1–Cl5_Å": 2.29, "bonded": "Si to 1 Si; Cl to 1 Si"}, "after": {"eV_against_the_top_on_the_structures_mesh": -1.3, "parting_Si1–Cl5_Å": 3.29, "bonded": "Si to 1 Si; Cl to 1 Si"}}, "at_the_top": {"bonds_to_the_slab_Å": {"Si1–Si(s)": [2.81], "Cl5–Si(s)": [2.39]}, "own_bonds_Å": {"Si1–H2": 1.5, "Si1–H3": 1.49, "Si1–H4": 1.49, "Si1–Cl5": 2.29}, "bader_charge_e": -0.16, "bader_charges_e": {"Si1": 2.41, "H2": -0.63, "H3": -0.62, "H4": -0.62, "Cl5": -0.7}, "work_function_eV": {"the_layer_alone": 5.04, "with_it": 4.94}, "wavenumbers_cm-1": "201i 71 100 116 174 226 381 484 538 800 909 1009 2070 2105 2173", "to_the_nearest_spectators_Å": ["Si1–F(l) 3.07", "Si1–F(l) 3.36", "Cl5–P(l) 3.49"], "structure_Å": "Si1 0.00 0.00 2.80; H2 -0.41 0.68 4.08; H3 1.35 -0.56 3.10; H4 -1.16 -0.90 2.52; Cl5 0.00 2.13 1.97; Si(s) 0.60 -0.83 0.19; Si(s) 0.83 2.25 -0.27; F(l) 0.21 -3.05 3.10; F(l) -3.21 1.01 2.87; P(l) 3.37 3.03 2.04"}}, "notes": ["In RPBE the reactant lies above the free molecule at this structure, so barriers and rates from that state mean little there."], "doubts": ["The barrier to getting through the layer from the gas has no estimate here, and may be what limits this step.", "Some of these results are doubtful; see the notes after them."], "notes_on_the_results": {"doubts": ["In rev-vdW-DF2 1 of 5 starts of SiH3Cl* didn't stay as they were. The lowest of those became SiH2Cl* + H*, 0.22 eV below the given state, which may be short-lived."]}, "run_times": ["a search for a fragment's layers with the learned potential PET-MAD (126 atoms): 3,081 s on 16 vCPUs (AMD EPYC).", "anneals by molecular dynamics, and relaxations with a learned potential, and not DFT (102 atoms): 28 s on one shared H100.", "relaxations with a learned potential, and not DFT (102 atoms): 2 s on one shared H100.", "rev-vdW-DF2 relaxation of a slab in our DFT code, 5 runs (102 atoms): 90 to 114 s each on 16 vCPUs (AMD EPYC, Intel Xeon).", "rev-vdW-DF2 single point on a slab in our DFT code, with a search for lower electronic states, 3 runs (102 to 107 atoms): 101 to 438 s each on 16 vCPUs (AMD EPYC, Intel Xeon).", "a search for a fragment's poses with the learned potential PET-MAD (95 atoms): 294 s on 16 vCPUs (AMD EPYC).", "a search for a step's saddles with the learned potential PET-MAD, 3 runs (95 to 107 atoms): 1,272 to 3,366 s each on 16 vCPUs (AMD EPYC, Intel Xeon).", "a search for a fragment's poses among spectators with the learned potential PET-MAD (107 atoms): 1,242 s on 16 vCPUs (AMD EPYC).", "rev-vdW-DF2 search for a saddle and its ends in our DFT code, with the learned potential PET-MAD choosing the steps, 2 runs (107 atoms): 463 to 1,930 s each on 16 vCPUs (AMD EPYC, Intel Xeon).", "r²SCAN+rVV10 single point on a slab in our DFT code, with a search for lower electronic states, 2 runs (102 to 107 atoms): 225 to 253 s each on 16 vCPUs (AMD EPYC, Intel Xeon).", "optB88-vdW single point on a slab in our DFT code, with a search for lower electronic states, 2 runs (102 to 107 atoms): 63 to 117 s each on 16 vCPUs (AMD EPYC, Intel Xeon).", "RPBE single point on a slab in our DFT code, with a search for lower electronic states, 2 runs (102 to 107 atoms): 51 to 64 s each on 16 vCPUs (AMD EPYC, Intel Xeon).", "rev-vdW-DF2 force constants of an adsorbate by finite differences in our DFT code (107 atoms): 1,595 s on 16 vCPUs (Intel Xeon)."]}